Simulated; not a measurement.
{"formula": "TiRh2Cd", "space_group": "P4/mmm", "property": "optical response and colour of a metal", "method": {"name": "r²SCAN", "program": "dft", "known_error": "In our tests on 21 metals, its reflectance near 633 nm missed the measured one by 4 percentage points in the median, but by 19 to 28 in copper, TiN and AuAl₂, and in an earlier test by 38 in VN."}, "notes": ["The spectrum is that of independent particles, without local fields or spin–orbit coupling. The free electrons' damping isn't calculated, but taken as 0.1 eV. The transitions between bands are smeared by 0.1 eV, and their lifetimes, which would smooth peaks and dips, are left out.", "A reflectance is a flat surface's at normal incidence, and the colour is that of its mirror reflection in daylight. They and ε are means over polarisations. The film is free-standing and has that mean ε, and the sunlight is AM1.5G. The sphere is far smaller than the wavelength, and a value for a range is a mean over photon energy. The dip is the lowest clear local minimum from 390 to 750 nm, and its place is only rough.", "The lowest plasmon is taken as the first energy at which ε₁ rises through zero with an ε₂ under 2, or under 5 if that zero is sharp. The strongest peak of energy loss can lie far higher. Over 8 eV ε₁ often grazes zero, so the plasmon can be many eV wide, and another zero could have counted. Its energy hasn't been tested against measurement."], "values": {"unscreened_plasma_energy_of_free_electrons_eV": 2.33, "least_unscreened_plasma_energy_over_polarisations_eV": 1.42, "polarisation_of_plasmon_and_onset": "across c", "lowest_plasmon_eV": 12.21, "interband_onset_eV": null, "reflectance_percent": {"450 nm": 47, "550 nm": 52, "633 nm": 56, "650 nm": 57}, "permittivity_at_633_nm": {"ε1": 1.3, "ε2": 24}, "dip_in_reflectance": {"wavelength_nm": 480, "reflectance_percent": 45}, "interband_ε2": {"0.5 eV": 45, "0.75 eV": 45, "1 eV": 38, "1.25 eV": 35, "1.5 eV": 34, "2 eV": 23, "3 eV": 22, "5 eV": 9.8}, "colour_CIELAB": {"L*": 77, "a*": 3, "b*": 5, "C*": 5}, "sunlight_absorbed_by_an_opaque_piece_percent": 44, "daylight_through_a_10_nm_film_percent": 23, "width_of_hyperbolic_range_eV": 0.0, "absorption_of_a_small_sphere_in_water_um2_per_um3": {"400 to 700 nm": 11, "700 to 1350 nm": 3.6}, "mean_interband_ε2_from_800_to_2500_nm": 39}, "structure": {"cell": {"a": 3.112, "c": 6.384}, "sites": [["Ti", "1a", 0, 0, 0], ["Rh", "2h", 0.5, 0.5, 0.223], ["Cd", "1b", 0, 0, 0.5]], "relaxed_in": "r²SCAN", "starting_structure": "a calculated one from the Open Quantum Materials Database"}, "ground_state": {"method": "r²SCAN", "program": "dft", "energy_above_hull_meV_per_atom": 0, "magnetic_order": "none"}, "notes_on_the_results": {"notes": ["The free electrons' plasma energy is 2.33 eV (2.7 across c and 1.4 along c). The plasmon is given for light polarised across c, where the crystal conducts best. That polarisation's ε₁ first rises through zero at 0.44 eV, but with an ε₂ of 62 that is too damped to count as a plasmon. The lowest zero that is sharp, or has little loss, is the plasmon at 12.21 eV.", "Up to 8 eV, the mean ε₂ of the transitions between bands has a local peak of 26 at 3.5 eV. For light polarised across c, the ε₂ of the transitions between bands is already over 1 at 0.3 eV, the lowest energy that is looked at, so no onset is given. A clear window, in which it stays under 1 just above the plasmon, is looked for only where the plasmon lies under 5 eV.", "At 633 nm, by axis, ε is 5.3 + 23i across c and −6.6 + 27i along c. Depending on the polarisation, it reflects 52% across c and 63% along c, a contrast of 11 points.", "Between 0.5 and 5 eV, a small sphere of it in water absorbs with its most prominent peak at 2.44 eV, where its cross-section for each volume is 14 μm² per μm³ and ε is −0.67 + 12i for the polarisation that absorbs most. By 5 eV that cross-section has risen further, to 49. The sphere's plasmon needs ε₁ near −3.5 and a small ε₂.", "From 1.62 eV to 2.46 eV, ε₁ is negative for one polarisation and positive for another, and that is the widest of several such stretches. But to count as hyperbolic it has to be larger in size than ε₂ in both, and no such range is 0.05 eV wide. Within that stretch it comes nearest at 2.26 eV, where ε is 6.5 + 20i across c and −5.2 + 16i along c."]}, "run_times": {"this_property": ["r²SCAN single point with independent-particle optics (4 atoms, 968 k-points, 484-point k-mesh for the optics, 69 bands, k·p interpolation between the k-points): 38 s on 4 vCPUs (Intel Xeon)."]}}